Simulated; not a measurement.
{"formula": "CdGa4P4S", "space_group": "R3m", "property": "point defect", "of": {"defect": "O on P's site", "site": ["P", "3a", 0, 0, 0.0516]}, "method": {"name": "r²SCAN supercell at one k-point, searched from several starting structures in PBEsol, corrected for its size, and set against HSE06's band edges", "program": "VASP 6.6.1, with our DFT code for the band edges and the permittivity, and pydefect 0.10.1 for the correction", "known_error": "Twenty donors' levels were 0.15 eV from measured ones on average, but the seven deeper than 0.1 eV were 0.4 off and the worst 1.4; formation energies were 0.5 eV off for Schottky and Frenkel pairs, nearly all in halides, and a like calculation of neutral oxygen vacancies was 0.8 eV off."}, "notes": ["O₂ is taken as no richer than at 1000 K and 1 bar, and all else is at 0 K.", "The remaining notes are on the crystal's structure and ground state.", "The gap in r²SCAN is typically 20 to 30% too narrow, by our tests."], "caution": "Some of these results are doubtful; see the notes after them.", "values": {"host_band_gap_eV": 2.36, "stable_charges": [1, 0, -1], "transition_levels": [{"charges": "+1/0", "above_valence_band_eV": 1.28, "below_conduction_band_eV": 1.08}, {"charges": "0/-1", "above_valence_band_eV": 1.3, "below_conduction_band_eV": 1.06}], "formation_energy_with_fermi_level_at_valence_band_top_eV": {"+1": 0.96, "0": 2.24, "-1": 3.54}, "formation_energy_with_fermi_level_in_mid_gap_eV": 2.14, "growth_for_these_energies": {"favours_the_defect": "most", "chemical_potentials_from_elements_at_0_K_eV": {"O": -3.36, "P": -0.87}, "in_equilibrium_with": ["the phases into which the crystal would decompose, in its place", "solid GaP from the Materials Project", "solid GaO from our own calculations"]}, "unpaired_electrons": {"+1": 0, "0": 1, "-1": 0}, "capture_of_a_carrier": {"charge_before": 0, "captures": "hole", "zero_phonon_line_eV": 1.28, "relaxation_energy_eV": 0.19, "mean_phonon_energy_meV": 36, "huang_rhys_factor": 5.4, "classical_barrier_to_nonradiative_capture_eV": 1.52, "emission_peak_if_radiative_eV": 1.08, "emission_width_at_300_K_eV": 0.25}}, "structure": {"cell": {"a": 3.885, "c": 48.454}, "sites": [["Cd", "3a", 0, 0, 0], ["Ga", "3a", 0, 0, 0.1969], ["Ga", "3a", 0, 0, 0.4007], ["Ga", "3a", 0, 0, 0.5947], ["Ga", "3a", 0, 0, 0.7988], ["P", "3a", 0, 0, 0.0516], ["P", "3a", 0, 0, 0.2459], ["P", "3a", 0, 0, 0.4497], ["P", "3a", 0, 0, 0.8478], ["S", "3a", 0, 0, 0.6421]], "relaxed_in": "r²SCAN", "starting_structure": "a calculated one, made by putting other elements into a structure from the Materials Project or the Crystallography Open Database and relaxing it with the learned potential PET-OMat"}, "ground_state": {"method": "r²SCAN", "program": "our DFT code", "energy_above_hull_meV_per_atom": 21, "magnetic_order": "none"}, "notes_on_the_results": {"notes": ["Charges from +1 to −1 were calculated, in a supercell of 70 atoms whose images lie 10.3 Å apart. There, at one mean-value k-point, away from Γ, VASP relaxed 13 defect structures with PBEsol, and then, with r²SCAN, the best at each charge that the defect held. A relaxation stops, often at its first step in the second functional, once it is predicted to gain under 4 meV more in the first or 8 meV in the second, and that gain is counted. One that runs out of steps may have up to 50 meV left. The size correction (after Kumagai and Oba) uses a static permittivity of 11.1 to 11.2 by axis. Of three sites it is on the one that is lowest at a charge of +1, by 0.19 and 0.21 eV in PBEsol. Its other charges were started only there, and on another site its levels may differ. Of the four sites that P has, only three were calculated.", "Aligned by the mean electrostatic potential, HSE06's valence-band top lies 0.25 eV below r²SCAN's, and its conduction-band bottom 0.20 eV above r²SCAN's, whose gap is 1.91 eV with the supercell's settings. Unless it is said below, a deep level stays put while those edges move, so its depth changes by that edge's shift.", "At a charge of +1, it has 3 Ga at 2.14 to 2.16 Å and 1 Cd at 2.37 Å, where P had 3 Ga at 2.37 Å and 1 Cd at 2.50 Å. At a charge of 0, with one unpaired electron and 31% of the atoms' spin on one Cd and one O, it has 3 Ga at 2.10 Å and 1 Cd at 2.42 Å, where P had 3 Ga at 2.37 Å and 1 Cd at 2.50 Å, and lies 0.3 Å off the site. At a charge of −1, it has 2 Ga at 1.87 Å and 1 Cd at 2.49 Å, where P had 3 Ga at 2.37 Å and 1 Cd at 2.50 Å (of which 1 Ga is now 2.99 Å away), and lies 0.9 Å off the site, and one Cd atom has moved 0.9 Å towards the defect's site.", "These energies put the crystal 21 meV per atom above its competing phases of other formulas, which is within the functional's error, so it is taken as level with them, which narrows the chemical potentials' range or fixes them.", "At a charge of 0 the defect can capture a hole from the valence-band top, which frees 1.28 eV. The atoms then move, by 1.5 amu^½ Å in mass-weighted distance, and give 0.19 eV to phonons, so the emission peaks at 1.08 eV. Of that relaxation, 0.05 eV is the correction for the cell's size, mostly for the ions' polarisation beyond it. The motion and its forces are only those within the cell. By the forces that set off that motion, the phonons' mean energy is 36 meV, and so the Huang–Rhys factor is 5.4. That makes the band 0.20 eV wide at half its height in the cold, and 0.25 eV at 300 K. The two states' parabolas cross 1.5 eV up, which is the classical barrier to capture without light. Any error in HSE06's gap passes into these energies. Stiff modes rule the phonons' mean energy, so the Huang–Rhys factor is a lower bound. In our tests in GaN, this method's emission peaks were 0.15 to 0.9 eV too low.", "The charge 0 is stable by only 0.01 eV, which is within this method's error, so it may not be stable at all. Only the nearest neighbours are listed, so longer bonds may be left out."]}, "run_times": {"this_property": ["Our DFT code, r²SCAN single point (10 atoms, 49 k-points): 6 s on 4 vCPUs (Intel Xeon Platinum 8375C).", "Our DFT code, HSE06 single point with band energies (10 atoms, 49 k-points, bands at 1 k-point): 39 s on 16 vCPUs (AMD EPYC).", "Our DFT code, r²SCAN single point with band energies (10 atoms, 121 k-points, bands at 4 k-points): 23 s on 4 vCPUs (Intel Xeon Platinum 8259CL).", "Our DFT code, r²SCAN DFPT Γ-point phonons, permittivity and Born charges with their ground state (10 atoms, 100 k-points, 675-point k-mesh for the density and further k-points of its own for the field's response): 76 s on 16 vCPUs (Intel Xeon).", "pydefect, finite-size charge corrections, 14 runs: 2 to 4 s each on 4 vCPUs (AMD EPYC), summing to 35 s.", "Its runs, timed or not, include those on the perfect crystal, and any on an element, but not those behind its hull of competing phases."]}}